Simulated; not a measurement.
{"formula": "Rh2ZnGa", "space_group": "P4/mmm", "property": "plasma frequency and Fermi velocity", "method": {"name": "r²SCAN", "program": "The DFT code and BoltzTraP2 26.3.1", "known_error": "In our tests on 28 metals, its plasma frequencies missed the measured ones by 13% in the median and were mostly too high, most of all in the magnets Fe and FeSn, at 1.7 and 2.6 times the measured."}, "notes": ["BoltzTraP2 interpolated the bands from 354 irreducible k-points. The sums over the Fermi surface are at 300 K, without spin–orbit coupling. The plasma frequency is Drude's, unscreened. All electrons are taken to have one mean free path λ, which isn't calculated. Correlations that make electrons heavier are left out."], "structure": {"cell": {"a": 2.988, "c": 5.984}, "sites": [["Rh", "2g", 0, 0, 0.2552], ["Zn", "1c", 0.5, 0.5, 0], ["Ga", "1d", 0.5, 0.5, 0.5]], "relaxed_in": "r²SCAN", "starting_structure": "a calculated one from the Open Quantum Materials Database"}, "values": {"plasma_frequency_eV": 5.96, "rms_fermi_velocity_1e5_m_per_s": 8.19, "resistivity_times_mean_free_path_1e-16_ohm_m2": 12.0, "lowest_plasma_frequency_eV": 5.73, "highest_plasma_frequency_eV": 6.08, "resistivity_times_mean_free_path_along_best_axis_1e-16_ohm_m2": 11.6, "resistivity_times_mean_free_path_along_worst_axis_1e-16_ohm_m2": 13.0}, "ground_state": {"method": "r²SCAN", "program": "dft", "energy_above_hull_meV_per_atom": 13, "magnetic_order": "none"}, "notes_on_the_results": {"notes": ["The plasma frequency is 6.08 eV in the ab plane and 5.73 along c, with a root mean square of 5.96. On their own k-mesh, these sums have 0.27 states per eV and atom at the Fermi level.", "The resistivity times λ is 11.6 × 10⁻¹⁶ Ω m² in the ab plane and 13.0 along c, with a harmonic mean of 12.0.", "The remaining notes are on the crystal's structure and ground state.", "The crystal lies 13 meV per atom above another structure of this formula, one from the Materials Project in space group Fm-3m."]}, "run_times": {"this_property": ["r²SCAN single point with band energies, 3 runs (4 atoms, 810 k-points): from 7 s (bands at 135 k-points) to 9 s (bands at 320 k-points) on 4 vCPUs (AMD EPYC), summing to 25 s.", "BoltzTraP2, band interpolation and Boltzmann transport, 2 runs (4 atoms, 6 bands): 18 s (135 irreducible k-points) and 18 s (354 irreducible k-points) on 4 vCPUs (AMD EPYC).", "Together these used 4.1 vCPU-minutes."]}}